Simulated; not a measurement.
{"film": "amorphous In–Ga–Zn oxide (In:Ga:Zn = 2:1:3)", "defect": "an oxygen vacancy", "method": "Plane-wave PAW DFT in VASP 6.6.1, with the potentials In_d, Ga_d_GW, Zn, O and H, at 450 eV, in a periodic amorphous cell of about 72 metal atoms, made self-consistent at the one k-point (¼, ¼, ¼). Each run begins with a rough one in PBEsol, which in a charged cell gives a BRMIX warning, as it starts from neutral atoms. Every run is a single point at a structure that r²SCAN relaxed in our DFT code, in a cell that a learned potential had quenched. A defect's structure is a minimum from a search about one site. It needn't be the lowest there, nor its charge the stable one. The cell has one defect for about 100 O, and a uniform background cancels any charge. Its O are matched to the perfect film's by the least movement, which also names any vacant site, and a distance from the defect is from the nearest of that site and its H. r²SCAN and LAK are meta-GGAs, and HSE06 is a screened hybrid. A quadrupole coupling, as NMR sees it, is C_Q = eQV_zz/h, where V_zz is the largest principal value in size of the electric field gradient at the nucleus, with the atoms at rest and no spin. η is that tensor's asymmetry, from 0 to 1, and near 1 the sign of C_Q means little. Q is 2.85783 for ²H, −25.58 for ¹⁷O, 772 for ¹¹⁵In, 107 for ⁷¹Ga and 122 for ⁶⁷Zn, in mb (Pyykkö, Mol. Phys. 116, 1328, 2018), the last good to 8%. The cores are frozen, so their polarisation is left out. The atoms described are any H, any hydroxyl's O, the nearest metal to any H on metal and, where electrons are trapped, the nearby metal or pair of metals whose spheres gain most s electrons in r²SCAN. Beside an H, those must also match the metals that hold the electrons in our DFT code. If that leaves no O or no metal, the most changed one is added, which is that within 4 Å whose 1s level the defect moves most, up or down. In, Ga and Zn count as bonded to O within 2.65, 2.35 and 2.5 Å, and to H within 2.45, 2.2 and 2.25, and H to O within 1.3.", "film's_making": "The film is modelled by 7 cubic, periodic and stoichiometric cells of 162 atoms, with no surface and no hydrogen of their own. A learned potential cooled each from a melt, at 10 K/ps from 1,900 to 700 K, at no pressure. 3 more of this film's cells were dropped for beginning to crystallise. r²SCAN relaxed the cells to zero pressure, though a cube keeps a shear stress of about 1 GPa, and aged them: it put a vacancy (neutral, and +2) or a proton at each O, or a hydride beside each metal atom, relaxed, undid that and relaxed again, and kept any form that was over 0.04 eV lower with no O–O or metal–metal bond. A wider search can still find lower ones. A sputtered or ALD film isn't made so, and its structure may differ.", "known_errors": "Against PySCF's r²SCAN with all electrons in 11 small molecules, the gradients at In, Ga and Zn were on average 10 to 12% too small with the usual potentials, and 2 to 4% with semicore ones, which free the next s and p shells. With either they were about 4% too small at O, and 3% too large at H. In four cells of amorphous InGaZnO₄, semicore potentials raised In's by 10%, Ga's by 9% and Zn's by 4%. No value here is corrected for that. In five defects' cells with the usual potentials, a cutoff of 600 eV or four k-points moved an element's in r²SCAN by under 1% on average. No larger cell was tried, and no second code has repeated a film.", "lab_check": "Against seven measured couplings of Zn, Ga and O in crystalline oxides and hydroxides, r²SCAN's median miss was 20%, which misses our bar of 15%, LAK's 20% and HSE06's 18%. r²SCAN's were 20 to 26% too small at three Ga, 43% at the one Zn, and up to 17% too large at three O. With semicore potentials, which we tried afterwards, its median miss was 18%. We found none at In or H, or in a film.", "series": "Quadrupole couplings: oxygen vacancies in amorphous In–Ga–Zn oxide (In:Ga:Zn = 2:1:3)", "cell": {"name": "cell 3, site 121", "atoms_with_no_defect": "In24 Ga12 Zn36 O90", "side_Å": 12.69, "film's_density_g/cm³": 6.06}, "charge": "0", "metals_about_the_vacant_site_in_the_perfect_film": "In2Zn2", "atoms_within_4_Å_of_the_defect_or_described_below,_by_their_numbers_in_this_cell,_xyz_in_Å": "the vacant site: 0.00 0.00 0.00; In 22: -1.09 0.57 1.04; Zn 58: -0.50 -1.69 -0.19; In 5: 2.24 -0.45 0.32; Zn 41: 0.68 1.21 -2.04; O 123: 1.89 -0.33 -1.87; O 122: 1.31 -2.39 0.43; O 119: 0.90 2.66 -0.75; O 151: -3.15 0.39 -0.12; O 125: -2.26 -2.22 0.45; O 81: -0.99 -0.02 3.05; O 121: -0.03 -2.67 -1.78; O 124: -1.28 2.61 1.54; O 85: 1.74 2.14 1.89; O 89: 2.25 -0.57 2.44; Zn 69: -2.57 1.14 -1.96; O 143: -0.92 1.23 -3.06; Zn 42: 1.27 -1.72 -3.02; Ga 29: -3.39 -1.38 -0.73; O 118: -2.57 -1.36 -2.39; O 108: 3.60 1.11 -0.45; In 3: -0.89 3.85 -0.24", "nuclei": [{"nucleus": "¹⁷O of atom 151", "is": "the most changed O within 4 Å", "neighbours_(and_how_many_O_each_metal_has)": "Ga at 1.89 Å (4 O), Zn at 1.96 Å (4 O), Zn at 2.07 Å (4 O), In at 2.38 Å (3 O)", "from_the_defect_Å": 3.18, "in_the_perfect_film": "Ga at 1.91 Å (4 O), Zn at 2.00 Å (4 O), Zn at 2.11 Å (4 O), In at 2.17 Å (4 O)", "moved_from_there_Å": 0.04, "in_the_perfect_film_in_r²SCAN": {"C_Q_MHz": -2.53, "η": 0.95}, "C_Q_MHz": {"r²SCAN": 1.76, "LAK": -1.67, "HSE06": -1.85}, "η": {"r²SCAN": 0.98, "LAK": 0.9, "HSE06": 0.99}}, {"nucleus": "¹¹⁵In of atom 22", "is": "a metal with a share of the trapped electrons", "neighbours": "O at 2.10, 2.10 and 2.38 Å; nearest metal Zn at 2.64 Å", "from_the_defect_Å": 1.61, "in_the_perfect_film": "O at 2.04, 2.07, 2.07 and 2.17 Å; nearest metal Zn at 3.10 Å", "moved_from_there_Å": 0.48, "s_electrons_gained_in_r²SCAN": 0.15, "in_the_perfect_film_in_r²SCAN": {"C_Q_MHz": 184, "η": 0.59}, "C_Q_MHz": {"r²SCAN": 365, "LAK": -372, "HSE06": -385}, "η": {"r²SCAN": 0.99, "LAK": 0.96, "HSE06": 0.98}}], "other_atoms_within_4_Å": {"columns": "the atom (and its neighbours), its distance from the defect in Å, C_Q in MHz in the perfect film in r²SCAN, the same here in r²SCAN, LAK and HSE06, and η here in r²SCAN", "rows": ["Zn 58 (3 O, was 4 O) 1.77 26.5 25.3 25.6 25.8 0.68", "In 5 (5 O, was 6 O) 2.30 152 174 170 183 0.94", "Zn 41 (4 O) 2.47 17.4 29.8 30.4 30.2 0.25", "O 123 (In2Zn2) 2.68 1.07 -1.31 -1.23 -1.36 0.72", "O 122 (In2GaZn) 2.76 -1.70 -2.36 -2.20 -2.49 0.56", "O 119 (In2GaZn) 2.90 1.67 1.73 1.63 1.77 0.28", "O 125 (GaZn2) 3.19 4.27 5.72 5.32 5.87 0.18", "O 81 (In3) 3.21 5.09 4.66 4.19 5.01 0.20", "O 121 (InZn3) 3.21 1.71 -1.87 -1.78 -2.00 0.93", "O 124 (In2Zn2) 3.29 3.20 2.75 2.57 2.91 0.58", "O 85 (InGaZn) 3.34 3.37 3.04 2.85 3.18 0.49", "O 89 (In2Zn) 3.36 4.57 4.97 4.78 5.09 0.56", "Zn 69 (4 O) 3.42 22.0 18.5 18.9 18.6 0.07", "O 143 (InZn3) 3.43 -1.65 1.57 1.45 1.65 0.70", "Zn 42 (4 O) 3.70 20.6 17.7 18.2 18.2 0.74", "Ga 29 (4 O) 3.73 13.5 -8.8 -8.7 -9.1 0.53", "O 118 (Ga2Zn) 3.76 -4.29 -3.94 -3.79 -4.11 0.56", "O 108 (In3Zn) 3.80 2.18 2.21 2.10 2.31 0.30", "In 3 (6 O) 3.96 140 143 142 151 0.31"]}, "run_times": ["r²SCAN ground state, with core levels and field gradients, in VASP, 2 runs (161 to 162 atoms): 483 to 637 s each on 16 vCPUs (Intel Xeon).", "LAK ground state, with core levels and field gradients, in VASP (161 atoms): 813 s on 16 vCPUs (Intel Xeon).", "HSE06 ground state, with core levels and field gradients, in VASP (161 atoms): 2,909 s on 16 vCPUs (AMD EPYC)."]}